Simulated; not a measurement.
{"formula": "Lu2Zn17", "space_group": "P6_3/mmc", "property": "electric field gradients and quadrupole couplings", "method": {"name": "r²SCAN", "program": "dft", "known_error": "In our tests on 74 crystals, 83 quadrupole couplings of various elements lay typically 10% from the measured ones, and within 25% four times in five, though small ones can be far off."}, "notes": ["The gradients are for atoms at rest. Vzz is the tensor's principal value of largest size. A coupling is the size of eQVzz/h, for the isotope's tabulated quadrupole moment Q (Stone, IAEA, INDC(NDS)-0833, 2021). A site's number counts its element's sites in the structure's order.", "Spin–orbit coupling is left out, which can move the gradients at and beside Lu. In our tests it moved some heavy elements' by next to nothing, and Bi's in Bi₂Se₃ by over half."], "caution": "Some of these results are doubtful; see the notes after them.", "values": {"sites": {"Lu1": {"Vzz_1e21_V_per_m2": 4.79, "asymmetry": 0.0, "isotope": "175Lu", "quadrupole_coupling_size_MHz": 404, "highest_NQR_line_MHz": 86.6}, "Lu2": {"Vzz_1e21_V_per_m2": -4.6, "asymmetry": 0.0, "isotope": "175Lu", "quadrupole_coupling_size_MHz": 388, "highest_NQR_line_MHz": 83.2}, "Zn1": {"Vzz_1e21_V_per_m2": -2.86, "asymmetry": 0.0, "Vzz_axis": "along c (towards a neighbouring Zn)", "isotope": "67Zn", "quadrupole_coupling_size_MHz": 8.43, "highest_NQR_line_MHz": 2.53}, "Zn2": {"Vzz_1e21_V_per_m2": -1.08, "asymmetry": 0.25, "Vzz_axis": "at 40° to its shortest bond (to Zn)", "isotope": "67Zn", "quadrupole_coupling_size_MHz": 3.18, "highest_NQR_line_MHz": 0.941}, "Zn3": {"Vzz_1e21_V_per_m2": -2.94, "asymmetry": 0.98, "isotope": "67Zn", "quadrupole_coupling_size_MHz": 8.66, "highest_NQR_line_MHz": 2.3}, "Zn4": {"Vzz_1e21_V_per_m2": 1.43, "asymmetry": 0.44, "Vzz_axis": "at 89° to its shortest bond (to Zn)", "isotope": "67Zn", "quadrupole_coupling_size_MHz": 4.21, "highest_NQR_line_MHz": 1.22}}}, "structure": {"cell": {"a": 8.798, "c": 8.592}, "sites": [["Lu", "2b", 0, 0, 0.25], ["Lu", "2c", "1/3", "2/3", 0.25], ["Zn", "4f", "1/3", "2/3", 0.6002], ["Zn", "6g", 0.5, 0, 0], ["Zn", "12j", 0.3657, 0.0368, 0.25], ["Zn", "12k", 0.162, 0.324, 0.0208]], "relaxed_in": "r²SCAN", "starting_structure": "a calculated one from the Materials Project"}, "ground_state": {"method": "r²SCAN", "program": "dft", "energy_above_hull_meV_per_atom": 0, "magnetic_order": "none"}, "notes_on_the_results": {"notes": ["At Lu1 and Lu2, a coarser mesh of k-points may change the gradient by up to a quarter, or by 0.04 × 10²¹ V/m² where it is small.", "Where the asymmetry is near 1, Vzz's sign and axis say little."]}, "run_times": {"this_property": ["r²SCAN single point with electric field gradients, 2 runs (38 atoms): 63 s (5×5×5 k-mesh) and 92 s (6×6×6 k-mesh) on 16 vCPUs (Intel Xeon)."]}}